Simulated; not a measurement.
{"formula": "La8As3NS3", "space_group": "R-3m", "property": "orbital make-up of the electronic states", "method": {"name": "r²SCAN+rVV10, with Löwdin's projections of the states", "program": "our DFT code", "known_error": "In our tests on 61 crystals, our DFT code and VASP agreed within 0.05 eV on a centre and 1 point on a share nine times in ten, but another choice of orbitals often changes a share by 10 to 60% of itself, and typically moves a centre by 0.1 eV, or by 0.3 for an early metal's d and 0.7 for a metal's p."}, "notes": ["Our DFT code projects the states on free atoms' orbitals, made orthogonal by Löwdin's method, and our own script averages over energy, so counts and shares are approximate.", "A shell's centre is the mean energy of the middle 80% of its filled states, over all its element's atoms, and its marks are the means around their 10% and 90% points. Its count includes its share of the bonds, so a formally empty shell has one too.", "What a shell has below the lowest energy that is counted, as in the 2s bands of N, O and F, is left out, so its count can be short.", "Energies are from the Fermi level, and states are counted down to −12 eV, or −17 for As 4s. A shell may have gaps between its marks, so its centre is a mean and needn't be a level. Weight in a distant band can pull a mark far out, and the centre too.", "Densities of states are of both spins, and are converged to about 5%, except beside narrow peaks and in dips. Those at the Fermi level are averaged over about 0.1 eV, so beside a steep edge they take in its tail.", "The rest of the states lies in shells that aren't named, such as most elements' outer s, or in no orbital, as between the atoms. Most metals' empty p shells aren't projected on, so their neighbours' counts and shares take in part of that weight.", "The d shell of La is wide enough to take in part of the neighbours' states, so its weight in the filled states and at the Fermi level can be too high.", "The f shell of La is empty in the free atom, so its count is mixed in from other states, and its weight in the filled states and at the Fermi level depends much on the projection.", "The remaining notes are on the crystal's structure and ground state.", "r²SCAN+rVV10 can give a metal moments that are too large, or that the real one lacks, and can choose the wrong order."], "caution": "The crystal's structure or ground state is in some doubt; see the notes after the results.", "values": {"filled_shells": {"La 5d": {"electrons_per_atom": 1.9, "centre_eV": -2.47, "lower_mark_eV": -5.8, "upper_mark_eV": -0.2}, "La 4f": {"electrons_per_atom": 0.2, "centre_eV": -2.27, "lower_mark_eV": -4.7, "upper_mark_eV": -0.2}, "As 4s": {"electrons_per_atom": 1.4, "centre_eV": -10.38, "lower_mark_eV": -10.5, "upper_mark_eV": -10.3}, "As 4p": {"electrons_per_atom": 3.7, "centre_eV": -2.42, "lower_mark_eV": -3.2, "upper_mark_eV": -2.0}, "N 2p": {"electrons_per_atom": 4.0, "centre_eV": -3.05, "lower_mark_eV": -3.3, "upper_mark_eV": -2.5}, "S 3p": {"electrons_per_atom": 4.5, "centre_eV": -4.42, "lower_mark_eV": -4.8, "upper_mark_eV": -3.3}}, "states_at_the_fermi_level_per_eV_per_atom": 0.48, "mean_states_per_eV_per_atom_in_ranges_from_the_fermi_level": {"−1.5 to 0 eV": 0.27, "−0.3 to 0 eV": 0.55, "0 to 0.3 eV": 0.54, "0 to 1.5 eV": 0.7}, "shares_at_the_fermi_level_percent": {"La 5d": 80, "La 4f": 9, "As 4p": 3, "S 3p": 2, "the rest": 6}, "states_at_the_fermi_level_per_eV_per_atom_of_its_element": {"La 5d": 0.72, "La 4f": 0.081, "As 4s": 0.002, "As 4p": 0.075, "N 2p": 0.01, "S 3p": 0.043}}, "structure": {"cell": {"a": 8.421, "c": 20.527}, "sites": [["La", "6c", 0, 0, 0.2514], ["La", "18h", 0.1514, 0.8486, 0.0743], ["As", "9d", 0.5, 0, 0.5], ["N", "3a", 0, 0, 0], ["S", "9e", 0.5, 0, 0]], "relaxed_in": "r²SCAN+rVV10", "starting_structure": "a calculated one from the Alexandria database"}, "ground_state": {"method": "r²SCAN+rVV10", "program": "our DFT code", "energy_above_hull_meV_per_atom": 74, "magnetic_order": "ferromagnetic", "kind_of_order_is_decided_in_this_method": false}, "notes_on_the_results": {"notes": ["Within 1.5 eV of the Fermi level the density of states, per eV and atom and averaged over about 0.1 eV, is highest (1.37) at the upper end of that range. Unaveraged, it is under 0.002, as in a gap or a very light band, from about −1.61 to −1.21 eV.", "The remaining notes are on the crystal's structure and ground state.", "The magnetic order is undecided, since a rougher run with opposed spins, which are slight within the atomic spheres, ended near or below parallel spins and wasn't followed up."]}, "run_times": {"this_property": ["Our DFT code, r²SCAN+rVV10 single point with density of states, 2 runs (15 atoms, 10×10×10 k-mesh for the density of states, spin-polarised): 1.7 min (5×5×5 k-mesh) and 2.3 min (8×8×8 k-mesh) on 16 vCPUs (AMD EPYC)."]}}